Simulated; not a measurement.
{"title": "HCl adding across the Hf–N back bond (to *NH) of (*N)₂(*NH)HfF, on β-Si₃N₄(0001) with 6.0 NH₂ and 6.0 NH per nm²", "sort": "addition across a back bond", "process": "chemical etching, by neutral molecules or atoms in a vacuum, with no ions, light or solvent", "equation": "(*N)₂(*NH)HfF + HCl(g) → (*N)₂HfClF···*NH₂", "notation": "A star marks an atom that is bound to the rest of the solid, a dot a dangling bond, and (g) one molecule or atom in the gas.", "surface": "β-Si₃N₄(0001) with 6.0 NH₂ and 6.0 NH per nm². Hf took the place of the reacting Si atom. On the reacting Hf atom, F took the place of NH₂. The reacting atom also has a dative bond to *NH, which the step's equation leaves out.", "molecules": ["HCl, hydrogen chloride"], "series": [{"series": "A molecule breaks one of a surface atom's bonds (the proton's relay: none; the surface: β-Si₃N₄(0001) with 6.0 NH₂ and 6.0 NH per nm²; the site: 1; the bond: to *NH (a back bond); the atom's end groups: F; the atom's bonds to the solid: 3; the reacting element: Hf)", "what_changes": "the etchant", "here": "HCl"}, {"series": "A molecule breaks one of a surface atom's bonds (the etchant: HCl; the proton's relay: none; the surface: β-Si₃N₄(0001) with 6.0 NH₂ and 6.0 NH per nm²; the site: 1; the bond: to *NH (a back bond); the atom's end groups: F; the atom's bonds to the solid: 3)", "what_changes": "the reacting element", "here": "Hf"}, {"series": "A molecule breaks one of a surface atom's bonds (the etchant: HCl; the proton's relay: none; the surface: β-Si₃N₄(0001) with 6.0 NH₂ and 6.0 NH per nm²; the site: 1; the atom's end groups at first: F; the reacting element: Hf; the kind of bond: one to the solid; the earlier steps' gas: HF)", "what_changes": "the number of earlier steps on that atom", "here": "0, (*N)₂(*NH)HfF, bond to *NH (a back bond)"}], "method": {"slab": "The slab was cut from the bulk crystal, with five atomic planes. Its lowest layers are held at the bulk's places, and their cut bonds are capped with H. Its top was annealed with the learned potential PET-MAD-S 1.6, and r²SCAN+rVV10 then chose among several forms. For this record DFT relaxed all but the 60 held atoms of the slab's 157 (HfSi₄₄N₆₈H₄₃F), in a periodic cell of 13.16 by 13.16 Å at 120° (1.50 nm²) that is 22.5 Å high. The cell's sides and the held atoms' places were set beforehand, with our DFT code, another plane-wave PAW code.", "dft": "Plane-wave PAW DFT in VASP 6.6.1, with a cutoff of 500 eV, the Γ point alone, Gaussian smearing of 0.01 eV and a dipole correction. Each gas is one molecule in a box, at the same cutoff. The PAW datasets are VASP's Cl_h, F_GW_new, H_GW, Hf_sv_GW, N_GW_new and Si, whose projectors are applied in real space on slabs. Structures were converged on r²SCAN+rVV10's own forces, to 0.03 eV/Å unless a doubt says otherwise, by our optimiser, in which a learned potential only chooses the next point. Each energy is then a single point from a fresh start, with its total moment held at a whole number. Where a closed shell on a slab had orbitals that polarise easily, or a narrow gap, a start with opposed moments was tried too, and a triplet if that won, if the gap was narrow or, in r²SCAN+rVV10, if one atom had filled and empty levels close together. A molecule with a small gap was tried at other total moments. Other methods began from r²SCAN+rVV10's moments, and on a slab kept an open shell's total. The lowest state is given, and that search can miss a lower one. The values in HSE06-D3(BJ), rev-vdW-DF2 and RPBE are such single points on r²SCAN+rVV10's structures, and not those methods' own minima or saddles. RPBE has no dispersion term, so can put a state that dispersion binds, as it does a large adsorbed molecule, far too high. Short launches in RPBE start each run, seed its spins, and print the charges of r²SCAN+rVV10's orbitals, which they then hold still. Their energies and forces, of which VASP can warn, aren't used. HSE06's exact exchange is on VASP's coarser grid (PRECFOCK = Fast), which by an estimate puts about 1% of such cases off by 0.02 to 0.05 eV, or over 10% of a small value.", "search": "Paths were searched with the potential PET-MAD (PET-MAD-S 1.6, learned from r²SCAN without spin), with D3(BJ) added. From 1 choice of reacting atoms it relaxed 240 poses with the bonds half made, tried to climb from 1 of them to saddles, and drove the bonds from 78 other starts, and found 0 paths. A path, or another reaction altogether, may exist. Beside those counts, a second search from 21 new starts, with another learned potential, offered DFT no further path.", "zero_point_terms": "They are harmonic, from the vibrations of 11 atoms at and around the reacting bonds, with all the others held. DFT's are from central differences of 0.03 Å, which soften the turning of an X–H, so that a free H₂'s or HF's reads up to about 200i cm⁻¹. "}, "known_errors": ["Where 17 saddles from the same search were set against experiments, mostly for small molecules on silicon and metals, r²SCAN+rVV10's energy from the gas was off by 0.38 eV on average (70% of their mean size), and too low in 16. Against seven measured activation energies of eliminations from silanes, halodisilanes and germanes in the gas, r²SCAN+rVV10 with zero-point terms was off by 0.18 eV on average (8%), and missed our mark on the changes between like reactions (0.28 eV off, or about 100% of their mean size). On those molecules ωB97M-V (7%) and CCSD(T) (5%) met our marks. The highest step of one atom's removal didn't predict the measured activation energies of eight whole etches of Si and SiO₂, and missed our mark. Three of those, all by halogens or their atoms, had a stage for which no path to a stable product was found, and the other five were off by 0.8 eV on average (about 80%). These checks, and any counts of repeated searches, are from calculations in our DFT code, another code. The quickest 26 of 28 steps that were searched afresh in both codes had the same sort of outcome, though in one a search found only a part of the path. Their r²SCAN+rVV10 barriers and other energies differed by a mean 0.018 eV (under 2%), and by at most 0.05 eV but for two reaction energies (0.13 and 0.28 eV), whose searches probably found different products. The other 2 weren't compared.", "In a random 44 steps with a whole barrier, a harder search from another seed moved that by a mean 0.04 eV (3%), and lowered no highest saddle by over 0.05 eV, but in two it found only a barrier 0.3 or 0.5 eV (5 or 48%) higher. Of eight with a partial or stray path, it lowered one by 1.05 eV (75% of those barriers' mean). Of 11 with no barrier, it gave a saddle in one. ", "Energies are electronic ones, extrapolated to no smearing, with no zero-point, thermal or entropy terms and no spin–orbit coupling. They hold for this slab and coverage, and the slab's size wasn't varied for this case."], "doubts": ["The crystal's own narrow channels run straight through the slab, to its held back."], "reacting_bonds": {"mechanism_searched": "The reacting Hf atom gains Cl, and its N gains H. The learned potential found no product in which those two stay apart, so they may keep a dative bond (···).", "where_the_product's_search_began": "directly", "bonds_to_form": ["Hf85–Cl158", "N99–H159"], "bonds_to_break": ["Cl158–H159"], "bonds_free_to_break_or_stay": ["Hf85–N99"]}, "outcome": "No path for this step was found, so the barrier is unknown. The search ended thus: “The search with the potential found no path.” The product is the lowest that a separate search with the potential found, relaxed by DFT.", "values": [{"quantity": "barrier", "definition": "No path was found.", "eV": null}, {"quantity": "reaction energy", "definition": "The energy of the surface after the step less that of the reactants apart. It's negative where the step releases energy.", "eV": {"r²SCAN+rVV10": -1.53, "HSE06-D3(BJ)": -1.46, "rev-vdW-DF2": -1.31, "RPBE": -0.69}, "agreement": "The slab's 3 methods with dispersion agree on the sign, and span 0.22 eV, or 14% of r²SCAN+rVV10's value. RPBE, without dispersion, has the same sign as r²SCAN+rVV10.", "zero_point_term_to_add_eV": {"r²SCAN+rVV10": 0.19}}], "states": {"about": "All of these are r²SCAN+rVV10's, unless a key names another method. An atom's number is its place in the cell, and a bonded neighbour is any atom within about 1.3 times the sum of the covalent radii, which at a saddle can be a mere contact. Energies count from the surface before the step, with any arriving gas far away. Stiff vibrations are the harmonic ones above 1300 cm⁻¹, of the atoms around the reacting bonds alone. A slab's gap and edges are those of the whole thin slab at its k-points, surface states and underside included, so they aren't the material's own. Where a molecule has no bound empty level, its LUMO is a state of its box. The dipole is the whole cell's, and is positive where its positive end is on top. Bader's charges are from VASP's smooth valence density, in basins that critic2 found, and in tests lay up to 0.23 e from those of our DFT code (about 6% of Si's, and 10% of H's). ", "in_order": [{"state": "the surface before the step", "is": "a minimum", "lengths_Å": {"Hf85–N99": 2.04}, "stiff_vibrations_per_cm": [3359, 3401], "bonded_neighbours_Å": {"Hf85": "F157 1.96, N79 2.03, N99 2.04, N94 2.04, N100 2.61", "N99": "H132 1.02, Si72 1.72, Hf85 2.04"}, "bader_charges_e": {"Hf85": 2.47, "N99": -1.78}, "gap_eV": {"r²SCAN+rVV10": 3.83, "HSE06-D3(BJ)": 4.34}, "band_edges_from_the_vacuum_eV": {"r²SCAN+rVV10": {"highest_filled": -4.55, "lowest_empty": -0.71}, "HSE06-D3(BJ)": {"highest_filled": -5.14, "lowest_empty": -0.8}}, "dipole_e_Å": 0.5, "angles_deg": {"Hf85–N99–Si72": 133}}, {"state": "the arriving gas", "is": "a molecule of HCl", "lengths_Å": {"Cl158–H159": 1.28}, "stiff_vibrations_per_cm": [2979], "bonded_neighbours_Å": {"Cl158": "H159 1.28", "H159": "Cl158 1.28"}, "bader_charges_e": {"Cl158": -0.3, "H159": 0.3}, "homo_lumo_gap_eV": {"r²SCAN+rVV10": 7.79, "HSE06-D3(BJ)": 8.3}}, {"state": "the surface after the step", "is": "a minimum", "energy_eV": -1.53, "lengths_Å": {"Hf85–Cl158": 2.54, "N99–H159": 1.03, "Cl158–H159": 2.55, "Hf85–N99": 2.3}, "stiff_vibrations_per_cm": [1608, 3162, 3325, 3440], "bonded_neighbours_Å": {"Hf85": "F157 1.99, N94 2.05, N79 2.08, N99 2.30, N100 2.63, Cl158 2.54", "N99": "H159 1.03, H132 1.04, Si72 1.76, Hf85 2.30", "Cl158": "Hf85 2.54", "H159": "N99 1.03"}, "bader_charges_e": {"Hf85": 2.5, "N99": -1.72, "Cl158": -0.74, "H159": 0.49, "sum over the atoms from the gas": -0.24}, "gap_eV": {"r²SCAN+rVV10": 4.0, "HSE06-D3(BJ)": 4.66}, "band_edges_from_the_vacuum_eV": {"r²SCAN+rVV10": {"highest_filled": -5.03, "lowest_empty": -1.02}, "HSE06-D3(BJ)": {"highest_filled": -5.62, "lowest_empty": -0.96}}, "dipole_e_Å": 0.1}]}, "structures": {"about": "Positions in Å of the reacting groups and the atoms that hold them, with the vacuum along +z. The minima and saddles are r²SCAN+rVV10's. The slab is periodic in its plane, so two bonded atoms may be printed a cell apart.", "the surface before the step": "Si72 -1.14 2.41 11.59; N79 2.01 1.29 11.42; Hf85 1.80 1.92 13.34; N94 2.24 3.91 13.32; N99 -0.17 2.36 13.01; N100 4.34 2.35 12.94; H132 -0.51 3.07 13.66; F157 2.14 1.24 15.14", "the surface after the step": "Si72 -1.18 2.42 11.54; N79 1.98 1.31 11.50; Hf85 1.94 1.84 13.51; N94 2.23 3.85 13.31; N99 -0.23 2.40 13.02; N100 4.43 2.43 12.89; H132 -0.30 3.33 13.47; F157 3.28 0.95 14.67; Cl158 0.69 1.58 15.71; H159 -0.82 1.87 13.68"}, "run_times": ["r²SCAN+rVV10 relaxation in VASP, with the learned potential PET-MAD choosing the steps (157 atoms): 1,563 s on 16 vCPUs (AMD EPYC).", "r²SCAN+rVV10 single point in VASP, after a rough start in RPBE, 3 runs (157 to 159 atoms): 307 to 400 s each on 32 vCPUs (AMD EPYC, Intel Xeon).", "search for the lowest product with the learned potential PET-MAD and D3(BJ), 2 runs (159 atoms): 396 to 467 s each on 16 vCPUs (AMD EPYC).", "search for the step's paths with the learned potential PET-MAD and D3(BJ), 2 runs (159 atoms): 11,146 to 19,386 s each on 16 vCPUs (AMD EPYC, Intel Xeon).", "starts for a second search with the learned potential PET-MAD and D3(BJ), 2 runs (159 atoms): 425 to 508 s each on 8 vCPUs (AMD EPYC, Intel Xeon).", "searches for saddles and their ends with a learned potential, and not DFT, 2 runs (159 atoms): 164 to 213 s each on one shared H100.", "r²SCAN+rVV10 relaxation in VASP, with the learned potential PET-MAD choosing the steps, 2 runs (157 to 159 atoms): 369 to 393 s each on 32 vCPUs (AMD EPYC).", "r²SCAN+rVV10 relaxation of a molecule in VASP, with the learned potential PET-MAD choosing the steps (2 atoms): 57 s on 8 vCPUs (AMD EPYC).", "r²SCAN+rVV10 single point of a molecule in VASP, after a rough start in RPBE (2 atoms): 91 s on 8 vCPUs (AMD EPYC).", "rev-vdW-DF2 single point of a molecule in VASP, after a rough start in RPBE (2 atoms): 48 s on 8 vCPUs (AMD EPYC).", "RPBE single point of a molecule in VASP, after a rough start in RPBE (2 atoms): 26 s on 8 vCPUs (AMD EPYC).", "HSE06-D3(BJ) single point of a molecule in VASP, after a rough start in RPBE (2 atoms): 37 s on 8 vCPUs (AMD EPYC).", "rev-vdW-DF2 single point in VASP, after a rough start in RPBE, 2 runs (157 to 159 atoms): 338 to 553 s each on 16 vCPUs (AMD EPYC, Intel Xeon).", "RPBE single point in VASP, after a rough start in RPBE, 2 runs (157 to 159 atoms): 185 to 533 s each on 16 vCPUs (AMD EPYC, Intel Xeon).", "HSE06-D3(BJ) single point in VASP, after a rough start in RPBE, 2 runs (157 to 159 atoms): 597 to 2,229 s each on 32 vCPUs (AMD EPYC, Intel Xeon).", "r²SCAN+rVV10 force constants by finite differences in VASP, 2 runs (157 to 159 atoms): 3,949 to 4,765 s each on 32 vCPUs (AMD EPYC, Intel Xeon).", "r²SCAN+rVV10 force constants by finite differences in VASP (2 atoms): 359 s on 8 vCPUs (AMD EPYC)."]}